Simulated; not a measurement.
{"formula": "KTlWSe4", "space_group": "P2_1/m", "property": "Bader charges", "method": {"name": "r²SCAN+rVV10, with Bader's analysis of the density", "program": "our DFT code", "known_error": "In our tests on over 100 crystals, our DFT code's and VASP's mean charges of an element differed by 0.01 e in the median, and by about 0.3 e at most, in perchlorates, where our DFT code's match a calculation with all the electrons."}, "notes": ["Sites are numbered by element in the order of the structure's list, and are given only where an element's atoms differ by 0.05 e or more.", "A Bader charge is not an oxidation state: in a salt it's usually smaller, and in an alloy it also counts how the atoms share the space.", "Our own script averages the atoms' charges, and gives any maximum of the density on a bond between two like atoms of a non-metal or metalloid to those atoms.", "The values leave out spin–orbit coupling.", "The remaining notes are on the crystal's structure and ground state.", "The gap in r²SCAN+rVV10 is typically 20 to 30% too narrow, by our tests."], "structure": {"cell": {"a": 6.8, "b": 7.107, "c": 9.542, "beta": 109.9}, "sites": [["K", "2e", 0.2024, 0.25, 0.0181], ["Tl", "2e", 0.3037, 0.25, 0.5868], ["W", "2e", 0.8182, 0.25, 0.2201], ["Se", "2e", 0.5758, 0.25, 0.3411], ["Se", "2e", 0.6635, 0.25, 0.9617], ["Se", "4f", 0.0358, 0.5087, 0.2985]], "relaxed_in": "r²SCAN+rVV10", "starting_structure": "a calculated one from the Alexandria database"}, "values": {"mean_charges_e": {"K": 0.82, "Tl": 0.64, "W": 1.45, "Se": -0.73}, "charges_of_unlike_sites_e": {"Se1": -0.71, "Se2": -0.81, "Se3": -0.7}, "mean_basin_volumes_Å3": {"K": 21.2, "Tl": 32.0, "W": 17.0, "Se": 36.6}}, "ground_state": {"method": "r²SCAN+rVV10", "program": "our DFT code", "energy_above_hull_meV_per_atom": 43, "magnetic_order": "none"}, "run_times": {"this_property": ["Our DFT code, r²SCAN+rVV10 single point with Bader charges (14 atoms, 96 k-points): 19 s on 16 vCPUs (Intel Xeon)."]}}